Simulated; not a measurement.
{"formula": "Sc2Se", "space_group": "P6_3/mmc", "property": "optical response and colour of a metal", "method": {"name": "r²SCAN", "program": "dft", "known_error": "In our tests on 21 metals, its reflectance near 633 nm missed the measured one by 4 percentage points in the median, but by 19 to 28 in copper, TiN and AuAl₂, and in an earlier test by 38 in VN."}, "notes": ["The spectrum is that of independent particles, without local fields or spin–orbit coupling. The free electrons' damping isn't calculated, but taken as 0.1 eV. The transitions between bands are smeared by 0.1 eV, and their lifetimes, which would smooth peaks and dips, are left out.", "A reflectance is a flat surface's at normal incidence, and the colour is that of its mirror reflection in daylight. They and ε are means over polarisations. The film is free-standing and has that mean ε, and the sunlight is AM1.5G. The sphere is far smaller than the wavelength, and a value for a range is a mean over photon energy. The dip is the lowest clear local minimum from 390 to 750 nm, and its place is only rough.", "These are the figures of the magnetic order that is given, and can change much with that order. The plasma energy and colour can be far off if the moments are false.", "The lowest plasmon is taken as the first energy at which ε₁ rises through zero with an ε₂ under 2, or under 5 if that zero is sharp. The strongest peak of energy loss can lie far higher. Over 8 eV ε₁ often grazes zero, so the plasmon can be many eV wide, and another zero could have counted. Its energy hasn't been tested against measurement.", "The remaining notes are on the crystal's structure and ground state.", "r²SCAN can give a metal moments that are too large, or that the real one lacks, and can choose the wrong order."], "caution": "The crystal's structure or ground state is in some doubt; see the notes after the results.", "values": {"unscreened_plasma_energy_of_free_electrons_eV": 2.27, "least_unscreened_plasma_energy_over_polarisations_eV": 2.15, "polarisation_of_plasmon_and_onset": "none, as they are those of the mean ε", "lowest_plasmon_eV": 16.11, "interband_onset_eV": null, "reflectance_percent": {"450 nm": 28, "550 nm": 34, "633 nm": 40, "650 nm": 40}, "permittivity_at_633_nm": {"ε1": 3.6, "ε2": 11}, "dip_in_reflectance": {"wavelength_nm": 460, "reflectance_percent": 27}, "interband_ε2": {"0.5 eV": 6.8, "0.75 eV": 9.3, "1 eV": 13, "1.25 eV": 19, "1.5 eV": 15, "2 eV": 11, "3 eV": 7.7, "5 eV": 7.7}, "colour_CIELAB": {"L*": 66, "a*": 3, "b*": 10, "C*": 10}, "sunlight_absorbed_by_an_opaque_piece_percent": 61, "daylight_through_a_10_nm_film_percent": 45, "width_of_hyperbolic_range_eV": 0.0, "absorption_of_a_small_sphere_in_water_um2_per_um3": {"400 to 700 nm": 17, "700 to 1350 nm": 6.5}, "mean_interband_ε2_from_800_to_2500_nm": 13}, "structure": {"cell": {"a": 3.568, "c": 12.298}, "sites": [["Sc", "4f", "1/3", "2/3", 0.1029], ["Se", "2b", 0, 0, 0.25]], "relaxed_in": "r²SCAN", "starting_structure": "a calculated one from the Alexandria database"}, "ground_state": {"method": "r²SCAN", "program": "dft", "energy_above_hull_meV_per_atom": 68, "magnetic_order": "ferromagnetic"}, "notes_on_the_results": {"notes": ["The free electrons' plasma energy is 2.27 eV (2.3 across c and 2.2 along c). The mean ε₁ first rises through zero at 0.52 eV, but with an ε₂ of 10 that is too damped to count as a plasmon. The lowest zero that is sharp, or has little loss, is the plasmon at 16.11 eV.", "Up to 8 eV, the mean ε₂ of the transitions between bands has local peaks of 19 at 1.3 eV and 9.8 at 3.6 eV. It is already over 1 at 0.3 eV, the lowest energy that is looked at, so no onset is given. A clear window, in which it stays under 1 just above the plasmon, is looked for only where the plasmon lies under 5 eV.", "Between 0.5 and 5 eV, a small sphere of it in water absorbs with its most prominent peak at 2.52 eV, where its cross-section for each volume is 20 μm² per μm³ and ε is 2.1 + 7.2i for the polarisation that absorbs most. By 5 eV that cross-section has risen further, to 59. The sphere's plasmon needs ε₁ near −3.5 and a small ε₂.", "From 4.92 eV to 5.91 eV, ε₁ is negative for one polarisation and positive for another, and that is the widest of several such stretches. But to count as hyperbolic it has to be larger in size than ε₂ in both, and no such range is 0.05 eV wide. Within that stretch it comes nearest at 5.19 eV, where ε is 1.4 + 5.3i across c and −2.2 + 8.5i along c.", "The remaining notes are on the crystal's structure and ground state.", "Another structure of this formula, one built by analogy with a form of Sc₂Te, in space group Pnma, lies 42 meV per atom below the crystal."]}, "run_times": {"this_property": ["r²SCAN single point with independent-particle optics (6 atoms, 784 k-points, 99 bands, k·p interpolation between the k-points, spin-polarised): 2.3 min on 4 vCPUs (Intel Xeon)."]}}